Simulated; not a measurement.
{"formula": "K2NiIO6", "space_group": "C2/m", "property": "Bader charges", "method": {"name": "r²SCAN, with Bader's analysis of the density", "program": "our DFT code", "known_error": "In our tests on over 100 crystals, our DFT code's and VASP's mean charges of an element differed by 0.01 e in the median, and by about 0.3 e at most, in perchlorates, where our DFT code's match a calculation with all the electrons."}, "notes": ["Sites are numbered by element in the order of the structure's list, and are given only where an element's atoms differ by 0.05 e or more.", "A Bader charge is not an oxidation state: in a salt it's usually smaller, and in an alloy it also counts how the atoms share the space.", "Our own script averages the atoms' charges, and gives any maximum of the density on a bond between two like atoms of a non-metal or metalloid to those atoms.", "The values leave out spin–orbit coupling.", "The remaining notes are on the crystal's structure and ground state.", "r²SCAN can choose the wrong magnetic order, or give one to a crystal that really has none."], "caution": "The crystal's structure or ground state is in some doubt; see the notes after the results.", "structure": {"cell": {"a": 10.468, "b": 5.783, "c": 5.154, "beta": 98.43}, "sites": [["K", "4i", 0.3325, 0, 0.7928], ["Ni", "2a", 0, 0, 0], ["I", "2c", 0, 0, 0.5], ["O", "4i", 0.1493, 0, 0.3429], ["O", "8j", 0.0633, 0.215, 0.7709]], "relaxed_in": "r²SCAN", "starting_structure": "a calculated one from the Alexandria database"}, "values": {"mean_charges_e": {"K": 0.89, "Ni": 1.35, "I": 3.49, "O": -1.11}, "charges_of_unlike_sites_e": {"O1": -1.14, "O2": -1.09}, "mean_basin_volumes_Å3": {"K": 20.1, "Ni": 8.3, "I": 8.9, "O": 16.1}}, "ground_state": {"method": "r²SCAN", "program": "our DFT code", "energy_above_hull_meV_per_atom": 76, "magnetic_order": "antiferromagnetic"}, "notes_on_the_results": {"notes": ["The remaining notes are on the crystal's structure and ground state.", "The crystal's relaxation began in space group P-3m1 with 10 atoms in the primitive cell, and didn't keep that symmetry.", "Without a U, the gap in r²SCAN of a compound with moments on an open d shell can be several times too narrow."]}, "run_times": {"this_property": ["Our DFT code, r²SCAN single point with Bader charges (20 atoms, 147 k-points, spin-polarised): 34 s on 16 vCPUs (Intel Xeon)."]}}